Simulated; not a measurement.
{"formula": "LiCu2O2", "space_group": "Pnma", "property": "dielectric response", "method": {"name": "r²SCAN finite displacements for the vibrations and the Born charges, by forces and Berry phases, and HSE06 perturbation theory for the electronic permittivity, at 0 K, in its magnetic order and averaged over that order's domains", "program": "dft", "known_error": "In our tests of this method on magnetic insulators in which HSE06 gave a value, most of them with a U, the electronic permittivity was typically 5% from the measured one (12 crystals, whose mean errors reached 10%), and the static one typically 7% (15, many measured at room temperature, whose mean errors reached 21%)."}, "notes": ["The indices and the reflectance, at normal incidence, hold well below the gap and above the vibrations, and the polarisability is by Clausius and Mossotti's relation. A single permittivity is a mean over directions, and the single index and the reflectance follow from the mean electronic permittivity. The principal indices are listed lowest first, and the birefringence is their spread.", "Tensors have x along a and y in the plane of a and b, and a Born tensor is that of the atom at its site's listed position, with a row for each direction of the field. An element's sites are numbered in the structure's order.", "The listed frequencies are harmonic, at Γ and transverse, with each degenerate set given once. Stability away from Γ wasn't calculated.", "The remaining notes are on the crystal's structure and ground state.", "r²SCAN can choose the wrong magnetic order, or give one to a crystal that really has none."], "caution": "Some of these results are doubtful; see the notes after them.", "values": {"static_permittivity": 10.3, "electronic_permittivity": 5.32, "ionic_permittivity": 4.96, "refractive_index": 2.31, "principal_refractive_indices": [2.067, 2.359, 2.476], "birefringence": 0.41, "reflectance_below_the_gap": 0.156, "electronic_polarisability_Å3_per_formula_unit": 7.05, "static_permittivity_tensor": [[10.4, 0, 0], [0, 12.1, 0], [0, 0, 8.37]], "electronic_permittivity_tensor": [[5.56, 0, 0], [0, 6.13, 0], [0, 0, 4.27]], "born_charges_e": [{"site": "Li", "mean": 1.34, "tensor": [[1.53, 0, -0.11], [0, 1.19, 0], [-0.1, 0, 1.3]]}, {"site": "Cu1", "mean": 1.8, "tensor": [[1.56, 0, -0.13], [0, 2.64, 0], [-0.07, 0, 1.18]]}, {"site": "Cu2", "mean": 0.63, "tensor": [[0.42, 0, 0.28], [0, 0.4, 0], [0.01, 0, 1.07]]}, {"site": "O1", "mean": -1.91, "tensor": [[-1.73, 0, 0.02], [0, -2.11, 0], [0.16, 0, -1.88]]}, {"site": "O2", "mean": -1.86, "tensor": [[-1.78, 0, -0.04], [0, -2.13, 0], [0.17, 0, -1.67]]}], "infrared_active_frequencies_cm-1": [68, 108, 128, 147, 154, 165, 184, 249, 288, 324, 326, 388, 389, 430, 449, 453, 474, 496, 513, 557, 562, 578], "permittivity_that_each_adds": [0.0, 0.0, 0.0, 0.0, 0.0, 0.0, 0.25, 0.6, 0.02, 0.28, 0.48, 0.17, 0.99, 1.35, 0.03, 0.34, 0.0, 0.0, 0.0, 0.42, 0.0, 0.0], "other_optical_frequencies_cm-1": [66, 69, 70, 96, 105, 110, 117, 117, 118, 121, 152, 158, 172, 201, 250, 270, 275, 297, 318, 322, 350, 352, 401, 405, 416, 424, 437, 456, 463, 471, 492, 526, 544, 577, 626], "highest_polar_longitudinal_frequency_cm-1": 654}, "structure": {"cell": {"a": 5.672, "b": 2.845, "c": 12.394}, "sites": [["Li", "4c", 0.1303, 0.25, 0.0721], ["Cu", "4c", 0.123, 0.25, 0.4018], ["Cu", "4c", 0.1226, 0.25, 0.7564], ["O", "4c", 0.1153, 0.25, 0.6074], ["O", "4c", 0.1354, 0.25, 0.9066]], "relaxed_in": "r²SCAN", "starting_structure": "a calculated one from the Materials Project"}, "ground_state": {"method": "r²SCAN", "program": "dft", "energy_above_hull_meV_per_atom": 0, "magnetic_order": "antiferromagnetic"}, "notes_on_the_results": {"notes": ["Those differ slightly, which adds to the error of any difference between the runs, and can by itself fail a check.", "Perturbation theory here doesn't take r²SCAN with spin, so the electronic permittivity is HSE06's, on the same structure. The field's k-mesh was a little too coarse. So HSE06's response is corrected by half of the change that PBEsol+U shows from that mesh to a converged one, since HSE06's electronic permittivity changed by about that share in our tests. Uncorrected, the mean electronic permittivity is 5.30.", "Of the 4.96 that the ions add to the mean permittivity, 1.35 comes from the vibration at 430 cm⁻¹ (kinetic energy 73% O and 25% Cu), 0.99 from that at 389 cm⁻¹ (77% Li and 22% O) and 0.60 from that at 249 cm⁻¹ (91% Li). The lowest vibration that adds 0.1 or more is at 184 cm⁻¹ (87% Cu), and adds 0.25. The polar vibrations' mean frequency, weighted by what each adds and taken over inverse squares, is 340 cm⁻¹.", "The lowest optical vibration's kinetic energy is 84% Cu and 15% O, and the highest one's 77% O and 22% Cu.", "Where the gap without exact exchange is narrow or closed, as it is here, HSE06's electronic permittivity can be far off.", "The structure's symmetry forbids piezoelectricity.", "For comparison, the crystal was relaxed again and calculated wholly in PBEsol, with a U of 7 eV on Cu. Its volume there is 0.1% larger. Its gap on the k-mesh is then 1.20 eV. That gives a mean electronic permittivity of 6.16 and a static one of 10.8, with the lowest vibration at 58 cm⁻¹. That relaxation, and any run in PBEsol with phonons or Berry phases, count in this record's times, but not in its values.", "The remaining notes are on the crystal's structure and ground state.", "Without a U, the gap in r²SCAN of a compound with moments on an open d shell can be several times too narrow."]}, "run_times": {"this_property": ["r²SCAN finite-difference Γ-point phonons with their ground state (40 atoms, 56 k-points, spin-polarised): 17 min on 16 vCPUs (AMD EPYC).", "r²SCAN single point with Berry-phase polarisation, 41 runs (40 atoms, 208 k-points, spin-polarised): 58 s to 4.2 min each on 16 vCPUs, summing to 1.7 h.", "HSE06 single point (40 atoms, 24 k-points, spin-polarised): 77 s on 16 vCPUs (AMD EPYC).", "HSE06 DFPT permittivity and Born charges with their ground state (40 atoms, 24 k-points, spin-polarised): 94 min on 32 vCPUs (AMD EPYC).", "PBEsol+U single point, 2 runs (40 atoms, 24 k-points, spin-polarised): 21 to 22 s each on 4 vCPUs (AMD EPYC).", "PBEsol+U single point, 2 runs (40 atoms, 112 k-points, spin-polarised): 24 to 25 s each on 16 vCPUs (AMD EPYC).", "PBEsol+U search for the lowest filling of the orbitals (40 atoms, 15 k-points, spin-polarised, light settings): 19 s on 4 vCPUs (AMD EPYC).", "PBEsol+U single point with band energies, 6 runs (40 atoms, 112 k-points, spin-polarised): from 21 s (bands at 22 k-points) to 71 s (bands at 66 k-points) on 16 vCPUs (AMD EPYC), summing to 4.3 min.", "PBEsol+U DFPT permittivity and Born charges with their ground state (40 atoms, 24 k-points, spin-polarised): 10 min on 16 vCPUs (AMD EPYC).", "PBEsol+U DFPT permittivity and Born charges with their ground state (40 atoms, 40 k-points, further k-points of its own for the field's response, spin-polarised): 3.6 min on 16 vCPUs (AMD EPYC).", "PBEsol+U relaxation (40 atoms, 24 k-points, spin-polarised, 6 steps): 25 s on 16 vCPUs (AMD EPYC).", "PBEsol+U DFPT Γ-point phonons, permittivity and Born charges with their ground state (40 atoms, 40 k-points, further k-points of its own for the field's response, spin-polarised): 11 min on 16 vCPUs (AMD EPYC).", "Together these used 91 vCPU-hours."]}}